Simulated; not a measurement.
{"formula": "KGeH3", "space_group": "P2_1/m", "property": "point defect", "of": {"defect": "H vacancy", "site_is_one_of": [["H", "2e", 0.7221, 0.25, 0.8363], ["H", "4f", 0.3018, 0.0346, 0.649]]}, "method": {"name": "DD-RSH-CAM supercell at one k-point, with the atoms held where r²SCAN left them after a search in PBEsol, and corrected for its size", "program": "VASP 6.6.1, with our DFT code for the band gap and the permittivities, and pydefect 0.10.1 for the correction", "known_error": "Seven anion vacancies' levels were 0.2 eV from measured ones on average."}, "notes": ["Charges from +1 to −1 were calculated, in a supercell of 60 atoms whose images lie 10.7 Å apart. There, at one mean-value k-point, away from Γ, VASP relaxed six defect structures with PBEsol, and then, with r²SCAN, the best at each charge that the defect held. A relaxation stops, often at its first step in the second functional, once it is predicted to gain under 4 meV more in the first or 8 meV in the second, and that gain is counted. One that runs out of steps may have up to 50 meV left. The size correction (after Kumagai and Oba) uses a static permittivity of 5.8 to 7.5 by axis.", "The remaining notes are on the crystal's structure and ground state.", "The gap in r²SCAN is typically 20 to 30% too narrow, by our tests."], "caution": "Some of these results are doubtful; see the notes after them.", "structure": {"cell": {"a": 4.789, "b": 5.369, "c": 6.956, "beta": 110.13}, "sites": [["K", "2e", 0.1412, 0.25, 0.2529], ["Ge", "2e", 0.3817, 0.25, 0.8195], ["H", "2e", 0.7221, 0.25, 0.8363], ["H", "4f", 0.3018, 0.0346, 0.649]], "relaxed_in": "r²SCAN", "starting_structure": "a calculated one, made by putting other elements into a structure from the Materials Project or the Crystallography Open Database and relaxing it with the learned potential PET-OMat"}, "values": {"host_band_gap_eV": 4.12, "stable_charges": [1, 0, -1], "transition_levels": [{"charges": "+1/0", "above_valence_band_eV": 1.48, "below_conduction_band_eV": 2.64}, {"charges": "0/-1", "above_valence_band_eV": 2.91, "below_conduction_band_eV": 1.21}]}, "ground_state": {"method": "r²SCAN", "program": "our DFT code", "energy_above_hull_meV_per_atom": 0, "magnetic_order": "none"}, "notes_on_the_results": {"notes": ["From another starting structure this defect rearranged the whole cell, so a lower form exists, its energies are upper limits, and its levels may be wrong.", "VASP then ran DD-RSH-CAM on three of the defect's structures and on the perfect cell, with the atoms held. Those are the states that were stable in r²SCAN or might become so, and the hybrid hasn't tested any other charge. The valence-band top is the perfect cell's highest level, moved by r²SCAN's step from its k-point to the true top, and the gap of 4.1 eV is DD-RSH-CAM's by our DFT code. DD-RSH-CAM's share of exact exchange falls from 100% at short range to 28% at long range, which is the inverse of the crystal's electronic permittivity, and is half way between at 0.4 Å.", "As the Fermi level rises through the gap, the defect's charge goes from +1 to 0, then −1. (+1/0) lies 1.48 eV above the valence-band top and 2.64 eV below the conduction-band bottom. (0/−1) lies 2.91 eV above the valence-band top and 1.21 eV below the conduction-band bottom.", "Counting from the valence-band top, the study from r²SCAN's energies, in HSE06's gap of 3.1 eV, has (+1/0) at 0.77 eV; (0/−1) at 2.20 eV. That puts (+1/0) 2.34 eV and (0/−1) 0.91 eV below HSE06's conduction-band bottom.", "At a charge of +1, its nearest Ge (at first 1.59 Å away) moves about 0.75 Å outwards. At a charge of 0, with one unpaired electron and 75% of the atoms' spin on one Ge, its nearest Ge (at first 1.59 Å away) moves about 0.15 Å inwards. At a charge of −1, its nearest Ge (at first 1.59 Å away) moves about 0.3 Å inwards.", "It didn't settle on every site, so a lower one may have been missed.", "Another form of this crystal is 3 meV per atom lower, so this one may be unstable to a distortion that this supercell can't hold."]}, "run_times": {"this_property": ["Our DFT code, r²SCAN DFPT permittivity and Born charges with their ground state (10 atoms, 90 k-points, further k-points of its own for the field's response): 11 s on 16 vCPUs (Intel Xeon).", "Our DFT code, RPA@r²SCAN dielectric matrix at one q-point with its ground state (10 atoms, 4 k-points, 700 empty bands, 150 eV screening cutoff): 10 s on 16 vCPUs (Intel Xeon).", "Our DFT code, DD-RSH-CAM single point (10 atoms, 60 k-points): 32 s on 16 vCPUs (Intel Xeon).", "Our DFT code, r²SCAN single point, 2 runs (10 atoms): 7 s (60 k-points) and 13 s (216 k-points) on 4 vCPUs (Intel Xeon).", "Our DFT code, HSE06 single point (10 atoms, 60 k-points): 35 s on 16 vCPUs (Intel Xeon).", "Our DFT code, r²SCAN single point with band energies (10 atoms, 126 k-points, bands at 4 k-points): 11 s on 4 vCPUs (Intel Xeon).", "Our DFT code, r²SCAN DFPT Γ-point phonons, permittivity and Born charges with their ground state (10 atoms, 90 k-points, further k-points of its own for the field's response): 31 s on 16 vCPUs (Intel Xeon).", "pydefect, finite-size charge corrections, 7 runs: 2 s each on 4 vCPUs, summing to 14 s.", "Its runs, timed or not, include those on the perfect crystal, and the semilocal search for the defect's structures."]}}